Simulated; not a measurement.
{"formula": "GaGeTe", "space_group": "R-3m", "property": "point defect", "of": {"defect": "Sb on Te's site"}, "method": {"name": "HSE06 supercell at one k-point, with the atoms held where r²SCAN+rVV10 left them after a search in PBEsol, and corrected for its size", "program": "VASP 6.6.1, with our DFT code for the band gap and the permittivities, and pydefect 0.10.1 for the correction", "known_error": "Only two deep acceptors' levels were checked, which were 0.06 and 0.13 eV deeper than measured."}, "notes": ["Only the nearest neighbours are listed, so longer bonds may be left out.", "A shallow level's depth isn't the hybrid's own, since the model takes its mass and permittivity from the study in r²SCAN.", "The remaining notes are on the crystal's structure and ground state.", "Without spin–orbit coupling, a narrow gap in r²SCAN+rVV10 of a compound of Sb, Te, Hg or Tl can be too wide as well as too narrow."], "caution": "Some of these results are doubtful; see the notes after them.", "values": {"host_band_gap_eV": 0.9, "stable_charges": [0, -1], "transition_levels": [{"charges": "0/-1", "above_valence_band_eV": 0.03, "below_conduction_band_eV": 0.87, "kind": "shallow acceptor"}]}, "structure": {"cell": {"a": 4.05, "c": 35.078}, "sites": [["Ga", "6c", 0, 0, 0.2472], ["Ge", "6c", 0, 0, 0.178], ["Te", "6c", 0, 0, 0.3835]], "relaxed_in": "r²SCAN+rVV10", "starting_structure": "a calculated one from the Materials Project"}, "ground_state": {"method": "r²SCAN+rVV10", "program": "our DFT code", "energy_above_hull_meV_per_atom": 0, "magnetic_order": "none"}, "notes_on_the_results": {"notes": ["Charges from +1 to −1 were calculated, in a supercell of 48 atoms whose images lie 10.7 Å apart. There, at one mean-value k-point, away from Γ, VASP relaxed six defect structures with PBEsol, and then, with r²SCAN+rVV10, the best at each charge that the defect held. A relaxation stops, often at its first step in the second functional, once it is predicted to gain under 4 meV more in the first or 8 meV in the second, and that gain is counted. One that runs out of steps may have up to 50 meV left. The size correction (after Kumagai and Oba) uses a static permittivity of 8.3 to 12.7 by axis, from our DFT code's perturbation theory with r²SCAN. That functional gives this crystal a direct gap of only 0.55 eV, so the permittivity is a rough one, from a coarse k-mesh that avoids the points of high symmetry.", "VASP then ran HSE06 on two of the defect's structures and on the perfect cell, with the atoms held. Those are the states that were stable in r²SCAN or might become so, and the hybrid hasn't tested any other charge. The valence-band top is the perfect cell's highest level, moved by r²SCAN's step from its k-point to the true top, and the gap of 0.9 eV is HSE06's by our DFT code. These values leave out spin–orbit coupling, which narrows the ground state's gap by 0.07 eV.", "As the Fermi level rises through the gap, the defect's charge goes from 0 to −1. (0/−1) is shallow: no deeper state of its hole was found, and a hydrogen-like model with a calculated band mass of 0.22 free-electron masses binds it by roughly 0.025 eV. No positive state was found to be stable in the gap.", "Counting from the valence-band top, the study from r²SCAN+rVV10's energies, in the same gap, has (0/−1) shallow, about 0.025 eV from the valence-band top by a hydrogen-like model.", "At a charge of −1, it has 3 Ga at 2.62 Å, where Te had 3 Ga at 2.66 Å."]}, "run_times": {"this_property": ["Our DFT code, r²SCAN single point, 2 runs (6 atoms): 6 s (64 k-points) and 7 s (338 k-points) on 4 vCPUs (AMD EPYC).", "Our DFT code, r²SCAN single point with band energies, 3 runs (6 atoms): from 7 s (98 k-points, bands at 4 k-points) to 13 s (169 k-points, bands at 88 k-points) on 4 vCPUs (AMD EPYC), summing to 29 s.", "Our DFT code, HSE06 single point with band energies (6 atoms, 100 k-points, bands at 2 k-points): 15 min on 16 vCPUs (AMD EPYC).", "Our DFT code, r²SCAN DFPT permittivity and Born charges with their ground state (6 atoms, 64 k-points): 5.6 min on 4 vCPUs (AMD EPYC).", "Our DFT code, r²SCAN DFPT Γ-point phonons with their ground state (6 atoms, 64 k-points): 9.0 min on 4 vCPUs (AMD EPYC).", "pydefect, finite-size charge corrections, 6 runs: 2 s each on 4 vCPUs, summing to 12 s.", "Its runs, timed or not, include those on the perfect crystal, and the semilocal search for the defect's structures."]}}